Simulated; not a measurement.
{"formula": "BiCo2BP2O10", "space_group": "P2_1/m", "property": "altermagnetism and spin splitting", "method": {"name": "r²SCAN+U (U = 2.3 eV on Co)", "program": "dft", "known_error": "Its classing of a given order agreed with a second analysis for all 137 antiferromagnets in our tests, so it is as sure as the calculated order and structure."}, "notes": ["The values leave out spin–orbit coupling.", "The remaining notes are on the crystal's structure and ground state.", "In our tests on oxides, the gap in r²SCAN with a U missed measured ones by 0.5 eV on average, and was about as often too wide as too narrow.", "With spin–orbit coupling a gap in r²SCAN+U is usually too narrow, so it needn't be nearer the real one than the gap without.", "r²SCAN+U can choose the wrong magnetic order, or give one to a crystal that really has none."], "caution": "The crystal's structure or ground state is in some doubt; see the notes after the results.", "values": {"is_altermagnet": false, "largest_spin_moment_within_a_sphere_μB": 2.63, "best_other_order_less_best_altermagnet_meV_per_magnetic_atom": -2.5}, "structure": {"cell": {"a": 5.064, "b": 11.292, "c": 6.441, "beta": 108.2}, "sites": [["Bi", "2e", 0.2478, 0.25, 0.0612], ["Co", "4f", 0.1453, 0.605, 0.6603], ["B", "2e", 0.4327, 0.25, 0.5145], ["P", "4f", 0.299, 0.5638, 0.214], ["O", "2e", 0.1438, 0.25, 0.3596], ["O", "2e", 0.6216, 0.25, 0.3859], ["O", "4f", 0.0959, 0.5465, 0.346], ["O", "4f", 0.145, 0.6245, 0.9954], ["O", "4f", 0.4323, 0.0524, 0.1788], ["O", "4f", 0.4569, 0.1441, 0.6554]], "relaxed_in": "r²SCAN+U (U = 2.3 eV on Co)", "starting_structure": "a measured one from the Crystallography Open Database"}, "ground_state": {"method": "r²SCAN+U", "program": "dft", "energy_above_hull_meV_per_atom": 0, "magnetic_order": "antiferromagnetic"}, "notes_on_the_results": {"notes": ["In the calculated order, spins are parallel out to 3.27 Å, and opposed in all of the Co–Co pairs at 5.06 Å and in all at 5.24 Å. The real crystal's pattern can be another.", "It isn't an altermagnet, since a translation takes one spin's atoms to the other's, which makes the two spins' bands the same at every k-point. Of the orders that were searched, the best altermagnet lies 2.5 meV per Co higher. That compares the best order of each sort on the structure and k-points of the search's rougher runs, and so leaves out what each gains by relaxing.", "The remaining notes are on the crystal's structure and ground state.", "The ground state's band edges weren't searched for again with spin–orbit coupling, so its gap with that may be too wide."]}}